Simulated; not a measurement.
{"series": "H adatoms on faces of Ag", "what_changes": "the face", "about": "These values are gathered from the members' own records, and the series may have further members that aren't given here. A pair of members is compared in the methods that have both. The methods disagree on it if two put it in opposite orders, each by more than any stated margin, and it's otherwise too close to tell if one is within that margin. Signs are counted likewise. A percentage is null where the mean size is within the margin. Agreement between methods doesn't show that they're right.", "quantities": [{"quantity": "barrier for hopping, in the easiest direction, in eV", "methods_and_checks": ["Plane-wave PAW in the DFT code. Sites and paths were searched on a learned potential that was corrected to each member's first method, and were converged in every semilocal one, while any hybrid's values are single points. A barrier for hopping is the highest saddle on the lowest route that was found from the adatom's lowest site to a copy of it, less that site's energy. On flat faces, mostly of metals, r²SCAN+rVV10's barriers have a median error of 26% against 87 measurements, which misses our mark of 20%."], "members": [{"member": "Ag(100)", "r²SCAN+rVV10": 0.062, "PBEsol": 0.114, "RPBE": 0.012}, {"member": "Ag(110)", "r²SCAN+rVV10": 0.134, "PBEsol": 0.134, "RPBE": 0.139}, {"member": "Ag(111)", "r²SCAN+rVV10": 0.106, "PBEsol": 0.119, "RPBE": 0.098}], "agreement": {"margin": 0.02, "all methods": {"on_each_member's_sign": {"agree": 2, "disagree": 0, "too_close_to_tell": 1}, "on_each_pair's_order": {"agree": 0, "disagree": 0, "too_close_to_tell": 3}}, "PBEsol against r²SCAN+rVV10": {"on_each_member's_sign": {"agree": 3, "disagree": 0}, "on_each_pair's_order": {"agree": 0, "disagree": 0, "too_close_to_tell": 3}, "mean_difference": 0.0217, "mean_absolute_difference_as_percent_of_the_mean_size": 21.5, "mean_absolute_difference_in_changes_between_members_as_percent_of_their_mean_size": 72.2}, "RPBE against r²SCAN+rVV10": {"on_each_member's_sign": {"agree": 2, "disagree": 0, "too_close_to_tell": 1}, "on_each_pair's_order": {"agree": 3, "disagree": 0}, "mean_difference": -0.0177, "mean_absolute_difference_as_percent_of_the_mean_size": 20.9, "mean_absolute_difference_in_changes_between_members_as_percent_of_their_mean_size": 76.4}}}, {"quantity": "adsorption energy, in eV", "methods_and_checks": ["Plane-wave PAW in the DFT code. Sites and paths were searched on a learned potential that was corrected to each member's first method, and were converged in every semilocal one, while any hybrid's values are single points. An adsorption energy is from the clean slab and the free atom, and is negative where the atom binds. Against 26 measured adsorption energies of metal atoms, nearly all on metals, r²SCAN+rVV10's median error is 26% (0.53 eV; always guessing the measured median gives 15%), and it binds too strongly in 21. That misses our mark of 10%."], "members": [{"member": "Ag(100)", "r²SCAN+rVV10": -2.137, "PBEsol": -2.266, "RPBE": -1.847}, {"member": "Ag(110)", "r²SCAN+rVV10": -2.163, "PBEsol": -2.264, "RPBE": -1.896}, {"member": "Ag(111)", "r²SCAN+rVV10": -2.181, "PBEsol": -2.299, "RPBE": -1.91}], "agreement": {"margin": 0.02, "all methods": {"on_each_member's_sign": {"agree": 3, "disagree": 0}, "on_each_pair's_order": {"agree": 1, "disagree": 0, "too_close_to_tell": 2}}, "PBEsol against r²SCAN+rVV10": {"on_each_member's_sign": {"agree": 3, "disagree": 0}, "on_each_pair's_order": {"agree": 1, "disagree": 0, "too_close_to_tell": 2}, "mean_difference": -0.116, "mean_absolute_difference_as_percent_of_the_mean_size": 5.4, "mean_absolute_difference_in_changes_between_members_as_percent_of_their_mean_size": 63.6}, "RPBE against r²SCAN+rVV10": {"on_each_member's_sign": {"agree": 3, "disagree": 0}, "on_each_pair's_order": {"agree": 2, "disagree": 0, "too_close_to_tell": 1}, "mean_difference": 0.276, "mean_absolute_difference_as_percent_of_the_mean_size": 12.8, "mean_absolute_difference_in_changes_between_members_as_percent_of_their_mean_size": 52.3}}}]}